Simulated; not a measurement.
{"kind": "a ferroelectric domain wall's energy and its barrier to moving", "material": "BeO", "phase": "wurtzite (P6₃mc), whose non-polar parent has flat hexagonal layers. That phase is assumed, and needn't be the stable one, nor switch in practice", "condition": "a bulk crystal strained across its polar axis, by −2% in both directions, with c relaxed, as in a film", "wall": "180° wall on (11-20), the armchair inversion boundary", "method": "Plane-wave PAW DFT at 0 K, with no applied field and no zero-point energy, in our DFT code, whose builds are named with the runs below. The main method is r²SCAN+rVV10, on whose forces the structures were relaxed. The periodic cell has 60 sites and two walls, and is 20 Å long. Its first two vectors are the single domain's, and its third was free, under that domain's own stress, so that the energies are enthalpies. The two domains were joined at a plane and relaxed, from 3 starts. The learned potential PET-MAD then relaxed 15 shaken or shifted copies of one wall, and found no other low form that passed our tests. The step is a climbing elastic band of 7 images, on which one wall moves by 1.32 Å to its next like place, everywhere at once. PET-MAD relaxed 4 starting paths, and DFT 1 of them, with steps that the potential proposed. All that was done again in r²SCAN and PBEsol, each from its own relaxed crystal. The values in LDA and HSE06 are single points on the main method's structures, stretched to each one's own lattice, which tend to agree better than separate relaxations would. Our DFT code's energies are on a 4×4×1 k-mesh through Γ, where the relaxations had it shifted, at a cutoff of 540 eV (510 in HSE06). Its search for lower electronic states was on for each of those points, which were closed shells, without spin. A real wall moves far more easily, by small nuclei and with the help of heat.", "numerical_checks": "In a few early wurtzites and PbTiO₃, VASP's wall energies and barriers on the same structures lay within 3% of these. In 19 walls a search three times as wide changed no energy by over 0.1%, and lowered no barrier by over 3.4 mJ/m² (7%). In short cells of 17 wurtzites and PbTiO₃ the RPA's wall energies lay 3 to 14% over r²SCAN's, and its barriers within 9%. In AgI, CuI and CuBr its energies were 25 to 290% higher, and its barriers up to 41%. In nine fluorites its energies lay within 3%, but for the Pbca wall's, which were about 10 mJ/m² (35 to 71%) lower, and its barriers were up to 54% higher. In longer cells GaN's values moved by under 1%, and the energy and barrier of PbTiO₃'s 90° wall by 1.5 and 11%.", "series": ["The 180° wall on (11-20), the armchair inversion boundary, in bulk BeO that is strained across its polar axis, changing the biaxial strain"], "lab_check": "No measured barrier or binding energy was found, nor any directly measured wall energy, so those are unchecked. The main method met five of six marks on walls' structure and gap, which were set beforehand. At GaN's (10-10) wall one domain's Ga layers lie 7.5 pm along c from the other's N layers, against a measured 8 ± 1 (7% less), and the wall expands by 4.7 pm, against 0 ± 4, which is the miss (1.7% of the planes' spacing; Labat et al., doi:10.1021/acsnano.5b03857). That plane is lower than (11-20), as is seen. The gap there is unchanged within 0.4%, where luminescence suggests a fall of 0.55% (arXiv:1607.04036). That met its mark only barely, so small changes of a gap shouldn't be trusted. In GaN with 31% Sc, the steps between facing columns are 2% larger for the metals, and 15% smaller for N, than those imaged in a film that its authors modelled at that share (arXiv:2312.08645).", "wall_energy_mJ_per_m2": {"r²SCAN+rVV10": 287.7, "r²SCAN": 268.7, "PBEsol": 281.6, "LDA": 315.1, "HSE06": 259.8}, "barrier_to_one_step_mJ_per_m2": {"r²SCAN+rVV10": 336.3, "r²SCAN": 331.6, "PBEsol": 321.3, "LDA": 352.0, "HSE06": 333.8}, "agreement": "The methods agree on the sign of the wall's energy, and span 18% of the largest value. The methods agree on the sign of the barrier, and span 9% of the largest value.", "frame": "The wall lies in the xy plane, with the domain A above it and B below, and a step moves it upwards, so that B grows. From the non-polar parent, A's cations are shifted against its anions towards +x, and B's towards −x, and at a 90° wall both towards +z as well. A row is a line of atoms along x.", "in_r²SCAN+rVV10": {"single_domain": {"lattice_Å": {"a": 2.633, "c": 4.394}, "tensile_stress_GPa": {"a": -12.3, "c": 0.0}, "change_of_polarisation_as_the_wall_passes_by_Berry_phases_µC_per_cm2": 261.2}, "expansion_across_the_wall_pm": 2, "offset_of_A's_cation_lattice_from_B's_along_x_and_y_pm": [72, 0], "rows_across_the_wall": {"columns": "element, height above the wall (Å), shift along x (Å) from the middle of its three anions in the basal plane and the two along c", "rows": ["Be -4.6 -0.550", "Be -4.6 -0.550", "Be -3.3 -0.551", "Be -3.3 -0.551", "Be -2.0 -0.555", "Be -2.0 -0.555", "Be -0.7 -0.469", "Be -0.7 -0.469", "Be 0.7 0.469", "Be 0.7 0.469", "Be 2.0 0.555", "Be 2.0 0.555", "Be 3.3 0.551", "Be 3.3 0.551", "Be 4.6 0.550", "Be 4.6 0.550"]}, "bonds_and_charges": {"about": "An ion's neighbours are the counter-ions within 1.27 times the mean of its three shortest bonds.", "in_a_domain": {"Be": {"ions_by_number_of_neighbours": {"4": 2}, "shortest_mean_longest_bond_Å": [1.616, 1.624, 1.647], "least_and_most_Bader_charge": [1.75, 1.75]}, "O": {"least_and_most_Bader_charge": [-1.75, -1.75]}}, "within_2.9_Å_of_the_wall": {"Be": {"ions_by_number_of_neighbours": {"4": 8}, "shortest_mean_longest_bond_Å": [1.582, 1.616, 1.653], "least_and_most_Bader_charge": [1.75, 1.75]}, "O": {"least_and_most_Bader_charge": [-1.76, -1.75]}}, "the_same_at_the_top_of_the_step": {"Be": {"ions_by_number_of_neighbours": {"3": 1, "4": 9}, "shortest_mean_longest_bond_Å": [1.554, 1.613, 1.706], "least_and_most_Bader_charge": [1.75, 1.76]}, "O": {"least_and_most_Bader_charge": [-1.76, -1.74]}}}, "step": {"wall's_area_in_the_cell_Å2": 20.0, "images'_energies_meV": [0, 157, 366, 421, 337, 421, 367, 157, 0], "share_of_the_step's_dipole_by_formal_charges": [0.0, 0.11, 0.23, 0.33, 0.5, 0.67, 0.76, 0.89, 1.0], "furthest_move": "Be, by 0.70 Å", "order": "The cell's 2 moving rows go one after another.", "field_that_would_tilt_every_image_below_the_start_to_first_order_MV_per_cm": 36.0}}, "in_r²SCAN": {"lattice_Å": {"a": 2.637, "c": 4.4}, "tensile_stress_GPa": {"a": -12.1, "c": 0.0}, "change_of_polarisation_as_the_wall_passes_by_Berry_phases_µC_per_cm2": 260.1}, "in_PBEsol": {"lattice_Å": {"a": 2.638, "c": 4.403}, "tensile_stress_GPa": {"a": -11.5, "c": 0.0}, "change_of_polarisation_as_the_wall_passes_by_Berry_phases_µC_per_cm2": 260.5}, "band_edges": {"about": "On the k-mesh, with the potentials lined up in the middles of the domains.", "r²SCAN+rVV10": {"gap_of_a_single_domain_eV": 8.838, "gap_of_the_cell_with_walls_eV": 8.857, "shifts_of_its_valence_and_conduction_edges_eV": [-0.03, -0.01]}, "HSE06": {"gap_of_a_single_domain_eV": 9.955, "gap_of_the_cell_with_walls_eV": 9.982, "shifts_of_its_valence_and_conduction_edges_eV": [-0.03, 0.0]}}, "structure_in_r²SCAN+rVV10": {"about": "The atoms within 5.5 Å of the plane where the domains were joined, in Å.", "cell": [[4.394, 0.0, 0.0], [0.0, 4.561, 0.0], [0.0, 2.28, 19.795]], "atoms": ["Be -0.446 3.724 -4.617", "Be 1.751 0.686 -4.617", "O 0.104 0.684 -4.617", "O 2.301 3.726 -4.617", "Be -0.446 1.445 -3.301", "Be 1.751 2.966 -3.301", "O 0.103 2.965 -3.300", "O 2.300 1.445 -3.300", "Be -0.449 3.728 -1.979", "Be 1.748 0.683 -1.979", "O 0.108 0.680 -1.982", "O 2.305 3.730 -1.982", "Be -0.442 1.465 -0.695", "Be 1.755 2.945 -0.695", "O 0.102 2.951 -0.689", "O 2.299 1.459 -0.689", "Be 0.267 3.746 0.700", "Be 2.464 0.665 0.700", "O -0.277 0.671 0.695", "O 1.920 3.739 0.695", "Be 0.275 1.447 1.984", "Be 2.472 2.963 1.984", "O -0.282 2.961 1.987", "O 1.915 1.449 1.987", "Be 0.272 3.725 3.307", "Be 2.469 0.685 3.307", "O -0.278 0.685 3.306", "O 1.919 3.726 3.306", "Be 0.272 1.444 4.622", "Be 2.469 2.966 4.622", "O -0.278 2.965 4.622", "O 1.919 1.445 4.622"]}, "run_times": ["r²SCAN+rVV10 relaxation of the unit cell in our DFT code, with starts or steps proposed by the learned potential PET-MAD, and its Berry phases, 2 runs (4 atoms): 25 to 26 s each on 8 vCPUs (AMD EPYC).", "r²SCAN+rVV10 relaxations and elastic bands of a clean wall in our DFT code, with starts or steps proposed by the learned potential PET-MAD (60 atoms): 241 s on 16 vCPUs (AMD EPYC).", "r²SCAN+rVV10 single points in our DFT code, with a search for lower electronic states (60 atoms): 21 s on 16 vCPUs (AMD EPYC).", "LDA relaxation of the unit cell in our DFT code, with starts or steps proposed by the learned potential PET-MAD, and its Berry phases, 2 runs (4 atoms): 25 to 32 s each on 8 vCPUs (AMD EPYC).", "LDA single points in our DFT code, with a search for lower electronic states (60 atoms): 13 s on 16 vCPUs (AMD EPYC).", "HSE06 relaxation of the unit cell in our DFT code, with starts or steps proposed by the learned potential PET-MAD, 2 runs (4 atoms): 17 to 20 s each on 8 vCPUs (AMD EPYC).", "HSE06 single points in our DFT code, with a search for lower electronic states (60 atoms): 16 s on one H200.", "r²SCAN relaxation of the unit cell in our DFT code, with starts or steps proposed by the learned potential PET-MAD, and its Berry phases, 2 runs (4 atoms): 28 to 42 s each on 8 vCPUs (AMD EPYC).", "r²SCAN relaxations and elastic bands of a clean wall in our DFT code, with starts or steps proposed by the learned potential PET-MAD (60 atoms): 978 s on 16 vCPUs (Intel Xeon).", "r²SCAN single points in our DFT code, with a search for lower electronic states (60 atoms): 24 s on 16 vCPUs (AMD EPYC).", "PBEsol relaxation of the unit cell in our DFT code, with starts or steps proposed by the learned potential PET-MAD, and its Berry phases, 2 runs (4 atoms): 18 to 27 s each on 8 vCPUs (AMD EPYC).", "PBEsol relaxations and elastic bands of a clean wall in our DFT code, with starts or steps proposed by the learned potential PET-MAD (60 atoms): 429 s on 16 vCPUs (AMD EPYC).", "PBEsol single points in our DFT code, with a search for lower electronic states (60 atoms): 14 s on 16 vCPUs (AMD EPYC)."]}